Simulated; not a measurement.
{"formula": "Ca2MnV2O8·2H2O", "space_group": "P-1", "property": "magnetic ground state among collinear orders", "method": {"name": "r²SCAN+U (U = 1.7 eV on Mn and 1 eV on V)", "program": "dft", "known_error": "On oxides and halides with a U in our tests, it told rightly whether a magnet has a net moment or is an antiferromagnet in 158 of 184, missed measured ordered moments by 0.3 μB on average, and gave an order to 10 of 11 that really have none. Its competing phases and elements may have used any of our builds. Put on one zero, their energies agreed within 0.13 meV per atom in nine of ten, but about one magnetic run in fifty ended in another state."}, "notes": ["The moments are spins alone, and a site's is that within a sphere whose radius is about 0.4 of its atom's shortest bond.", "In our tests on oxides of divalent Mn or Ni, the gap in r²SCAN with a U was mostly too narrow, by up to 1.8 eV."], "caution": "Some of these results are doubtful; see the notes after them.", "values": {"magnetic_order": "ferromagnetic", "kind_of_order_is_decided_in_this_method": false, "net_moment_μB_per_formula_unit": 5.0, "magnetisation_T": 0.28, "site_moments_μB": {"Mn": 4.18, "V": 0.04}, "list_of_orders": [{"order": "parallel spins", "energy_meV_per_magnetic_atom": 0}, {"order": "spins opposed in none of the Mn–Mn pairs at 5.74 Å, none at 5.81 Å and half at 6.79 Å", "energy_meV_per_magnetic_atom": 0.0}, {"order": "spins opposed in none of the Mn–Mn pairs at 5.74 Å, all at 5.81 Å and half at 6.79 Å", "energy_meV_per_magnetic_atom": 0.2}, {"order": "spins opposed in none of the Mn–Mn pairs at 5.74 Å, all at 5.81 Å and all at 6.79 Å", "energy_meV_per_magnetic_atom": 0.2}, {"order": "spins opposed in all of the Mn–Mn pairs at 5.74 Å, none at 5.81 Å and half at 6.79 Å", "energy_meV_per_magnetic_atom": 0.5}]}, "structure": {"cell": {"a": 5.736, "b": 5.809, "c": 6.781, "alpha": 90.63, "beta": 75.35, "gamma": 72.05}, "sites": [["Ca", "2i", 0.3167, 0.4112, 0.7617], ["Mn", "1a", 0, 0, 0], ["V", "2i", 0.3526, 0.247, 0.2319], ["O", "2i", 0.0727, 0.148, 0.6976], ["O", "2i", 0.1161, 0.3, 0.104], ["O", "2i", 0.2953, 0.4795, 0.4137], ["O", "2i", 0.3686, 0.7497, 0.9364], ["O", "2i", 0.3893, 0.9794, 0.3343], ["H", "2i", 0.0776, 0.7476, 0.3399], ["H", "2i", 0.1933, 0.0577, 0.5668]], "relaxed_in": "r²SCAN+U (U = 1.7 eV on Mn and 1 eV on V)", "starting_structure": "a calculated one from the Open Quantum Materials Database"}, "ground_state": {"method": "r²SCAN+U", "program": "dft", "energy_above_hull_meV_per_atom": 0}, "notes_on_the_results": {"notes": ["By their coarse meshes of k-points, the list's energies can be several meV off.", "The lowest orders that were compared lie within 1 meV per magnetic atom of each other, so in this method the crystal would order only below about 10 K, if at all, unless other pairs of spins couple more strongly.", "The magnetic order is undecided, since the lowest states are too close to rank with confidence. One of them has opposed spins and no net moment, and the values are for another.", "This is the lowest state found from eight collinear starts. The list's distances and energies, per Mn, are from rougher runs with fewer k-points, on the structure relaxed from parallel spins. With the full k-points, and relaxed only where that promised a gain, the best other state lies within 0.1 meV per Mn of it. In the rougher runs, an opposed order at +0.5 meV per Mn has a gap in r²SCAN+U that is 0.17 eV wider than parallel spins'. The list leaves out further states, from +0.5 up."]}}